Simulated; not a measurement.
{"fragment": "CHOH", "formula": "CH2O", "covered_by": "(Cp)*, 3 in the cell, or 1.9 a nm²", "abbreviations": {"Cp": "cyclopentadienyl, C5H5"}, "face": "Ru(0001)", "about": "Part of a network of reactions for the thermal atomic layer deposition of Ru on itself. The slab was cut from the crystal at rev-vdW-DF2's lattice (a = 2.711, c = 4.276 Å), and is 6.4 Å thick, with its lowest 50% of atoms held. In rev-vdW-DF2's tests of this slab with Cl, CO and an adatom, a finer k-mesh than the energies' moved an energy of adsorption by up to 0.01 eV (0.5%), a wider cell (where the site was the same) by 0.01 eV (0.6%), and more held layers by 0.07 eV (3.3%), where the percentages are of those energies' mean size.", "method": "Plane-wave PAW DFT in our DFT code. rev-vdW-DF2 made the structures and vibrations, from starts that learned potentials proposed, and r²SCAN+rVV10, optB88-vdW and RPBE are single points on those structures. optB88-vdW is close kin to rev-vdW-DF2, so their agreement shows little. RPBE has no dispersion, so it binds large fragments too weakly, to the slab and to each other. A star marks what is adsorbed. Energies are electronic, with no zero-point energy unless they say so. PET-MAD ran with D3 dispersion. The slab is Ru100, with its lowest 50 atoms held, in a cell of 1.59 nm² by 22.5 Å, with a dipole correction. Its k-mesh is 2×2 shifted for structures and 3×3 shifted for energies, which are extrapolated from a Gaussian smearing of 0.2 eV. Each energy had a search for lower electronic states. rev-vdW-DF2's also tested for a magnet, and the other methods have spin only where it found one. In a bond or a structure the slab's atoms are marked (s) and the layer's (l), and z is from the slab's highest atom under the layer alone. Atoms count as bonded within 1.22 times the sum of their covalent radii plus 0.1 Å, and hollows of different stacking aren't told apart. Wavenumbers are with the slab held still, so by the reduced mass the stretch of a bond to one of its atoms is too low, by up to about half where that atom is much the lighter. The layer is held still too, so the stretch of a heavy atom's bond to one of its light atoms can be several times too low. The layer's copies are spectators, and whatever the equation names is added to them. Every structure has that same count, which stay whole on the slab but are arranged anew, and its energy is taken against the layer alone, as its own search arranged it, which needn't be the lowest way. What is added can squeeze the spectators into the rest of a small cell, which can cost more than on a wide face at this coverage. Only a metal atom that is added, bare or in a complex, may bond to spectators, and not if one of its ligands is their like. Any other bond to one counts as another species, and so as another step. Whether such a layer would form, or last at a process's temperature, isn't tested here.", "the_layer_alone_in_rev-vdW-DF2": {"copies_by_their_bonds": {"C to 1 Ru (×5)": 3}}, "known_errors": ["Against 9 binding energies of H, O and small molecules on Ru, Rh and Ir, derived from measurements, the mean absolute error was 0.33 eV (29% of the mean size) in rev-vdW-DF2, 0.49 (43%) in r²SCAN+rVV10, 0.33 (29%) in optB88-vdW and 0.29 (25%) in RPBE. In rev-vdW-DF2, all of them were too strong. RPBE's error is mostly that of NH₃ and two alkanes, which it binds too weakly or not at all. In rev-vdW-DF2, 7 differences between them of over 0.2 eV (0.61 on average) were 25% off, and 100% had the right sign. So rev-vdW-DF2 missed our pass mark (0.2 eV and 25%, with differences under 50% off and 85% right in sign). Trends between faces are barely tested. No measured case had a halogen, a precursor or a large ligand, or was on Mo or a compound.", "That check is of clean faces. Among spectators only two values were checked, water's binding among O on Ru and CO's barrier to burning among O on Rh (with 0.44 of a layer, against the measured 0.5), and the mean absolute error was 0.18 eV (20% of the mean size) in rev-vdW-DF2, 0.33 (37%) in r²SCAN+rVV10, 0.18 (21%) in optB88-vdW and 0.27 (30%) in RPBE. These are too few for a pass.", "A lower arrangement may exist. A fragment that is no step's reactant has seldom had such a start.", "Of 161 random states and tops on covered faces, a search twice as long from another seed found one lower by over 0.1 eV for 29 (18%), by 1.12 eV at most, and only a higher one for 25. It found one for 1 of the 2 that had none.", "In 14 random cases with no spin in the narrower cells, VASP's r²SCAN+rVV10 gave the saddles' heights over their two ends within 0.008 eV of this program's on average (1.0% of their mean size), and 0.04 eV at worst."], "search": "The learned potential PET-MAD relaxed 73 starts, and then 32 changes to the lowest. Some were set aside, as it broke up (2 starts). Another learned potential relaxed the lowest again. DFT relaxed 4 of the proposed structures.", "reaction": "CH4(g) + H2O(g) → CHOH* + 2 H2(g)", "its_energy_eV": {"covered": {"rev-vdW-DF2": 1.2, "r²SCAN+rVV10": 1.26, "optB88-vdW": 1.21, "RPBE": 2.14, "range": "0.94 eV, 65% of their mean size (0.06 eV without RPBE)", "signs": "agree"}, "clean": {"rev-vdW-DF2": 1.15, "r²SCAN+rVV10": 1.19, "optB88-vdW": 1.17, "RPBE": 1.98}}, "rise_from_the_clean_face_eV": {"rev-vdW-DF2": 0.05, "r²SCAN+rVV10": 0.06, "optB88-vdW": 0.05, "RPBE": 0.17, "range": "0.12 eV, of values near zero (0.01 eV without RPBE)", "signs": "agree"}, "in_rev-vdW-DF2": {"bonded": "C to 2 Ru; O to 1 Ru", "bonded_on_the_clean_face": "C to 2 Ru; O to 1 Ru", "bonds_to_the_slab_Å": {"C1–Ru(s)": [2.06, 2.07], "O3–Ru(s)": [2.24]}, "own_bonds_Å": {"C1–H2": 1.11, "C1–O3": 1.49, "O3–H4": 0.98}, "bader_charge_e": -0.48, "bader_charges_e": {"C1": -0.03, "H2": 0.01, "O3": -1.01, "H4": 0.54}, "work_function_eV": {"the_layer_alone": 3.97, "with_it": 3.89}, "wavenumbers_cm-1": "187 210 312 378 520 550 630 730 1084 1194 2892 3479", "to_the_nearest_spectators_Å": ["H2–H(l) 2.22", "O3–H(l) 2.24", "H4–H(l) 3.13"], "structure_Å": "C1 0.00 0.00 1.53; H2 -0.58 0.33 2.42; O3 1.23 -0.67 2.03; H4 1.86 0.03 2.33; Ru(s) 0.43 1.30 -0.03; Ru(s) -0.89 -1.03 -0.03; Ru(s) 1.83 -1.06 -0.09; H(l) -2.79 0.20 2.46; H(l) 1.24 -2.86 2.51; H(l) 1.47 3.12 2.57"}, "notes": ["Some of the clean face's values are from a cell of another width."], "doubts": ["Some of these results are doubtful; see the notes after them."], "notes_on_the_results": {"doubts": ["In rev-vdW-DF2 2 of 4 starts of CHOH* didn't stay as they were. The lowest of those became COH* + H*, 0.78 eV below the given state, which may be short-lived.", "In rev-vdW-DF2 1 of 4 starts of CHOH* on the clean face didn't stay as they were. The lowest of those became COH* + H*, 0.90 eV below the given state, which may be short-lived."]}, "run_times": ["a search for a fragment's layers with the learned potential PET-MAD (180 atoms): 3,117 s on 16 vCPUs (AMD EPYC).", "anneals by molecular dynamics, and relaxations with a learned potential, and not DFT (130 atoms): 112 s on one shared H100.", "relaxations with a learned potential, and not DFT, 2 runs (130 to 134 atoms): 1 to 2 s each on one shared H100.", "rev-vdW-DF2 relaxation of a slab in our DFT code, 8 runs (130 to 134 atoms): 353 to 1,056 s each on 16 vCPUs (AMD EPYC, Intel Xeon).", "rev-vdW-DF2 single point on a slab in our DFT code, with a search for lower electronic states, 4 runs (130 to 134 atoms): 76 to 1,208 s each on 16 vCPUs (AMD EPYC).", "a search for a fragment's poses with the learned potential PET-MAD (104 atoms): 357 s on 16 vCPUs (Intel Xeon).", "a search for a fragment's poses among spectators with the learned potential PET-MAD (134 atoms): 788 s on 16 vCPUs (Intel Xeon).", "r²SCAN+rVV10 single point on a slab in our DFT code, with a search for lower electronic states, 2 runs (130 to 134 atoms): 433 to 550 s each on 16 vCPUs (AMD EPYC).", "optB88-vdW single point on a slab in our DFT code, with a search for lower electronic states, 2 runs (130 to 134 atoms): 132 to 208 s each on 16 vCPUs (AMD EPYC, Intel Xeon).", "RPBE single point on a slab in our DFT code, with a search for lower electronic states, 2 runs (130 to 134 atoms): 118 to 126 s each on 16 vCPUs (AMD EPYC).", "rev-vdW-DF2 force constants of an adsorbate by finite differences in our DFT code (134 atoms): 1,086 s on 16 vCPUs (AMD EPYC)."]}